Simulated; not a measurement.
{"title": "CF₃I breaking its C–I bond, on bare β-Ga₂O₃(010)", "sort": "an etchant's dissociation", "process": "chemical etching, by neutral molecules or atoms in a vacuum, with no ions, light or solvent", "equation": "the surface + CF₃I(g) → CF₃ (on 1 O) + I (on 2 Ga), with the surface's Ga103–O109 formed, and Ga85–O115 and Ga103–O115 parted", "notation": "A star marks an atom that is bound to the rest of the solid, a dot a dangling bond, and (g) one molecule or atom in the gas.", "surface": "bare β-Ga₂O₃(010).", "molecules": ["CF₃I, trifluoroiodomethane"], "series": [{"series": "A molecule breaks one of its bonds on a bare surface (the surface: bare β-Ga₂O₃(010))", "what_changes": "the etchant", "here": "CF₃I"}, {"series": "A molecule breaks one of its bonds on a bare surface (the etchant: CF₃I)", "what_changes": "the surface and its site", "here": "bare β-Ga₂O₃(010)"}], "method": {"slab": "The slab was cut from the bulk crystal, with 6 planes, of which the lowest 2 are held. Its back is bare and relaxed. For this record DFT relaxed all but the 40 held atoms of the slab's 120 (Ga₄₈O₇₂), in a periodic cell of 11.59 by 12.21 Å at 104° (1.37 nm²) that is 25 Å high. The cell's sides and the held atoms' places were set beforehand, with our DFT code, another plane-wave PAW code.", "dft": "Plane-wave PAW DFT in VASP 6.6.1, with a cutoff of 500 eV, the Γ point alone, Gaussian smearing of 0.01 eV and a dipole correction. Each gas is one molecule in a box, at the same cutoff. The PAW datasets are VASP's C_GW_new, F_GW_new, Ga_d, I and O_GW_new, whose projectors are applied in real space on slabs. Structures were converged on r²SCAN+rVV10's own forces, to 0.03 eV/Å unless a doubt says otherwise, by our optimiser, in which a learned potential only chooses the next point. Each energy is then a single point from a fresh start, with its total moment held at a whole number. Where a closed shell on a slab had orbitals that polarise easily, or a narrow gap, a start with opposed moments was tried too, and a triplet if that won, if the gap was narrow or, in r²SCAN+rVV10, if one atom had filled and empty levels close together. A molecule with a small gap was tried at other total moments. Other methods began from r²SCAN+rVV10's moments, and on a slab kept an open shell's total. The lowest state is given, and that search can miss a lower one. The values in HSE06-D3(BJ), rev-vdW-DF2 and RPBE are such single points on r²SCAN+rVV10's structures, and not those methods' own minima or saddles. RPBE has no dispersion term, so can put a state that dispersion binds, as it does a large adsorbed molecule, far too high. Short launches in RPBE start each run, seed its spins, and print the charges of r²SCAN+rVV10's orbitals, which they then hold still. Their energies and forces, of which VASP can warn, aren't used. HSE06's exact exchange is on VASP's coarser grid (PRECFOCK = Fast), which by an estimate puts about 1% of such cases off by 0.02 to 0.05 eV, or over 10% of a small value.", "search": "Paths were searched with the potential PET-MAD (PET-MAD-S 1.6, learned from r²SCAN without spin), with D3(BJ) added. From 16 choices of reacting atoms it relaxed 112 poses with the bonds half made, tried to climb from 16 of them to saddles, and drove the bonds from 10 other starts, and found 10 paths, repeats included. 3 of the lowest paths were then tried in DFT. The record gives one that runs downhill from the gas if there is one, and otherwise the lowest, preferring those without side reactions. Each saddle has a negative curvature in DFT, and was followed down on both sides. A lower path, or another reaction altogether, may exist. Any barrier between the gas and the path's start wasn't searched for in DFT. Beside those counts, a second search from 40 new starts, with another learned potential, offered DFT no further path. The lowest product was sought from poses of the whole gas, and then by 188 relaxations in another learned potential, with the fragments set down at random sites or as in like cases' products. DFT relaxed 4 of the forms that those searches gave. The times that are listed leave out those searches' runs on the potentials.", "zero_point_terms": "They are harmonic, from the vibrations of 13 atoms at and around the reacting bonds, with all the others held. DFT's are from central differences of 0.03 Å, which soften the turning of an X–H, so that a free H₂'s or HF's reads up to about 200i cm⁻¹. "}, "known_errors": ["This sort of step hasn't been checked against measurements. Where 17 saddles from the same search were set against experiments, mostly for small molecules on silicon and metals, r²SCAN+rVV10's energy from the gas was off by 0.38 eV on average (70% of their mean size), and too low in 16. These checks, and any counts of repeated searches, are from calculations in our DFT code, another code. The quickest 26 of 28 steps that were searched afresh in both codes had the same sort of outcome, though in one a search found only a part of the path. Their r²SCAN+rVV10 barriers and other energies differed by a mean 0.018 eV (under 2%), and by at most 0.05 eV but for two reaction energies (0.13 and 0.28 eV), whose searches probably found different products. The other 2 weren't compared.", "In a random 44 steps with a whole barrier, a harder search from another seed moved that by a mean 0.04 eV (3%), and lowered no highest saddle by over 0.05 eV, but in two it found only a barrier 0.3 or 0.5 eV (5 or 48%) higher. Of eight with a partial or stray path, it lowered one by 1.05 eV (75% of those barriers' mean). Of 11 with no barrier, it gave a saddle in one. ", "Energies are electronic ones, extrapolated to no smearing, with no zero-point, thermal or entropy terms and no spin–orbit coupling. They hold for this slab and coverage, and the slab's size wasn't varied for this case.", "The usual search tries only some starts, at nearby pairs of sites, so for a dissociation it can miss a much easier route, such as an attack from another side or by a farther atom."], "doubts": ["Some of these results are doubtful; see the notes after them."], "reacting_bonds": {"mechanism_searched": "One C–I bond parts. The halves were drawn towards open atoms of the surface, but are free to end anywhere, or to part further.", "site_and_mechanism": "with I drawn to Ga and C to O", "bonds_to_break": ["I125–C121"], "pairs_that_the_search_drew_together": ["Ga101–I125", "O115–C121"]}, "outcome": "One saddle was found on the path. The lowest product found with no other bond of the gas parted is CF₃ (on 1 Ga and 1 O) + I (on 2 Ga).", "values": [{"quantity": "barrier", "definition": "The energy of the saddle less that of the path's start.", "eV": {"r²SCAN+rVV10": 1.51, "HSE06-D3(BJ)": 1.81, "rev-vdW-DF2": 1.48, "RPBE": 1.71}, "agreement": "The slab's 3 methods with dispersion span 0.33 eV, or 22% of r²SCAN+rVV10's value.", "zero_point_term_to_add_eV": {"r²SCAN+rVV10": -0.01}}, {"quantity": "saddle's energy from the gas", "definition": "The energy of the saddle less that of the reactants apart. It's negative where the saddle lies below the gas's level.", "eV": {"r²SCAN+rVV10": 0.53, "HSE06-D3(BJ)": 0.86, "rev-vdW-DF2": 0.62, "RPBE": 1.56}, "agreement": "The slab's 3 methods with dispersion agree on the sign, and span 0.33 eV, or 62% of r²SCAN+rVV10's value. RPBE, without dispersion, has the same sign as r²SCAN+rVV10.", "zero_point_term_to_add_eV": {"r²SCAN+rVV10": 0.0}}, {"quantity": "reverse barrier", "definition": "The energy of the saddle less that of the path's end.", "eV": {"r²SCAN+rVV10": 3.84, "HSE06-D3(BJ)": 4.34, "rev-vdW-DF2": 3.63, "RPBE": 4.02}, "agreement": "The slab's 3 methods with dispersion span 0.71 eV, or 18% of r²SCAN+rVV10's value.", "zero_point_term_to_add_eV": {"r²SCAN+rVV10": -0.06}}, {"quantity": "adsorption energy", "definition": "The energy of the path's start less that of the reactants apart. It's negative where the gas binds, before it reacts. Only places near the reacting sites were searched.", "eV": {"r²SCAN+rVV10": -0.97, "HSE06-D3(BJ)": -0.95, "rev-vdW-DF2": -0.86, "RPBE": -0.15}, "agreement": "The slab's 3 methods with dispersion agree on the sign, and span 0.11 eV, or 11% of r²SCAN+rVV10's value. RPBE, without dispersion, has the same sign as r²SCAN+rVV10.", "zero_point_term_to_add_eV": {"r²SCAN+rVV10": 0.01}}, {"quantity": "reaction energy", "definition": "The energy of the path's end less that of the reactants apart. It's negative where the step releases energy. The product is the minimum in which this path ends, and may not be the lowest.", "eV": {"r²SCAN+rVV10": -3.31, "HSE06-D3(BJ)": -3.48, "rev-vdW-DF2": -3.01, "RPBE": -2.46}, "agreement": "The slab's 3 methods with dispersion agree on the sign, and span 0.47 eV, or 14% of r²SCAN+rVV10's value. RPBE, without dispersion, has the same sign as r²SCAN+rVV10.", "zero_point_term_to_add_eV": {"r²SCAN+rVV10": 0.06}}, {"quantity": "reaction energy to the lowest product found", "definition": "The energy of the same bond's splitting, to the lowest product of a separate search over sites and conformers, which a learned potential proposed and DFT relaxed. No path to that product was calculated. This case's series take this value. In it C121 is bonded to O110, F122, F123 and F124; I125 is bonded to Ga101 and Ga103. The lowest product also has Ga88–O110 parted, which its energy includes. r²SCAN+rVV10 chose that product, and in RPBE the record's other one is lower.", "eV": {"r²SCAN+rVV10": -3.49, "HSE06-D3(BJ)": -3.47, "rev-vdW-DF2": -3.0}}], "rate_constants": {"about": "log₁₀ of rates in s⁻¹ over one saddle at one site, by harmonic transition-state theory. Each takes its method's energies, and r²SCAN+rVV10's quantum vibrations of the atoms that the zero-point terms cover, with those under 50 cm⁻¹ raised to that. The spread is that of the methods with dispersion. It isn't the whole error, since tunnelling, other paths, anharmonic motion and the other atoms' entropy are left out. None is given where a barrier is too low for the theory, or from a molecule that the method binds by under 3kT. They haven't been checked against measurements, and aren't rates of growth or etching.", "tables": [{"of": "From the gas over the saddle. It's for a free site and an ideal gas at 1 Torr, and holds while adsorbed molecules mostly desorb again. None is given where they would mostly fill the site.", "rates": [{"celsius": 250, "log10_per_second": {"r²SCAN+rVV10": -4.6, "HSE06-D3(BJ)": -7.7, "rev-vdW-DF2": -5.4, "RPBE": -14.5}, "spread_in_decades": 3.1}, {"celsius": 600, "log10_per_second": {"r²SCAN+rVV10": -2.1, "HSE06-D3(BJ)": -3.9, "rev-vdW-DF2": -2.6, "RPBE": -8.0}, "spread_in_decades": 1.8}]}, {"of": "From the path's start over the saddle. The molecule can desorb instead, so this doesn't rank gases by how readily they react.", "rates": [{"celsius": 25, "log10_per_second": {"r²SCAN+rVV10": -13.0, "HSE06-D3(BJ)": -18.1, "rev-vdW-DF2": -12.6, "RPBE": -16.4}, "spread_in_decades": 5.5}, {"celsius": 250, "log10_per_second": {"r²SCAN+rVV10": -2.0, "HSE06-D3(BJ)": -4.9, "rev-vdW-DF2": -1.8, "RPBE": -4.0}, "spread_in_decades": 3.1}, {"celsius": 600, "log10_per_second": {"r²SCAN+rVV10": 3.8, "HSE06-D3(BJ)": 2.1, "rev-vdW-DF2": 3.9, "RPBE": null}, "spread_in_decades": 1.8}]}, {"of": "Backwards from the path's end over the saddle.", "rates": [{"celsius": 25, "log10_per_second": {"r²SCAN+rVV10": -51.4, "HSE06-D3(BJ)": -59.8, "rev-vdW-DF2": -47.8, "RPBE": -54.5}, "spread_in_decades": 12.0}, {"celsius": 250, "log10_per_second": {"r²SCAN+rVV10": -23.7, "HSE06-D3(BJ)": -28.5, "rev-vdW-DF2": -21.7, "RPBE": -25.4}, "spread_in_decades": 6.8}, {"celsius": 600, "log10_per_second": {"r²SCAN+rVV10": -8.9, "HSE06-D3(BJ)": -11.8, "rev-vdW-DF2": -7.7, "RPBE": -10.0}, "spread_in_decades": 4.1}]}]}, "notes": ["HSE06-D3(BJ)'s values, and any that build on them, are less sure for the saddle, where r²SCAN+rVV10's gap is under 0.3 eV, since exact exchange on so few k-points can open a false gap."], "states": {"about": "All of these are r²SCAN+rVV10's, unless a key names another method. An atom's number is its place in the cell, and a bonded neighbour is any atom within about 1.3 times the sum of the covalent radii, which at a saddle can be a mere contact. Energies count from the surface before the step, with any arriving gas far away. An imaginary wavenumber is from DFT's curvature along a direction that the optimiser's model gave, so its size is roughly a lower limit. Stiff vibrations are the harmonic ones above 1300 cm⁻¹, of the atoms around the reacting bonds alone. A slab's gap and edges are those of the whole thin slab at its k-points, surface states and underside included, so they aren't the material's own. Where a molecule has no bound empty level, its LUMO is a state of its box. The dipole is the whole cell's, and is positive where its positive end is on top. Bader's charges are from VASP's smooth valence density, in basins that critic2 found, and in tests lay up to 0.23 e from those of our DFT code (about 6% of Si's, and 10% of H's). ", "in_order": [{"state": "the surface before the step", "is": "a minimum", "bonded_neighbours_Å": {"Ga101": "O110 1.73, O113 1.80, O99 1.84", "O115": "Ga103 1.80, Ga107 1.88, Ga85 2.13"}, "bader_charges_e": {"Ga101": 1.8, "O115": -1.23}, "gap_eV": {"r²SCAN+rVV10": 1.87, "HSE06-D3(BJ)": 3.06}, "band_edges_from_the_vacuum_eV": {"r²SCAN+rVV10": {"highest_filled": -6.44, "lowest_empty": -4.57}, "HSE06-D3(BJ)": {"highest_filled": -7.21, "lowest_empty": -4.16}}, "dipole_e_Å": -0.03}, {"state": "the arriving gas", "is": "a molecule of CIF₃", "lengths_Å": {"I125–C121": 2.16}, "bonded_neighbours_Å": {"C121": "F123 1.33, F124 1.33, F122 1.33, I125 2.16", "I125": "C121 2.16"}, "bader_charges_e": {"C121": 1.85, "I125": 0.13}, "homo_lumo_gap_eV": {"r²SCAN+rVV10": 4.69, "HSE06-D3(BJ)": 5.58}}, {"state": "the path's start", "is": "a minimum", "energy_eV": -0.97, "lengths_Å": {"I125–C121": 2.2, "Ga101–I125": 3.88, "O115–C121": 3.47}, "bonded_neighbours_Å": {"Ga101": "O110 1.73, O113 1.80, O99 1.84", "O115": "Ga103 1.83, Ga107 1.87, Ga85 2.08", "C121": "F122 1.32, F124 1.33, F123 1.33, I125 2.20", "I125": "C121 2.20, Ga103 2.75"}, "bader_charges_e": {"Ga101": 1.8, "O115": -1.25, "C121": 1.84, "I125": 0.25, "sum over the atoms from the gas": 0.14}, "gap_eV": {"r²SCAN+rVV10": 1.91, "HSE06-D3(BJ)": 3.09}, "dipole_e_Å": 0.28, "other_bonds_since_the_reactants": "Ga103–I125 formed"}, {"state": "the saddle", "is": "a saddle", "energy_eV": 0.53, "lengths_Å": {"I125–C121": 2.87, "Ga101–I125": 2.77, "O115–C121": 2.35}, "stiff_vibrations_per_cm": [1328], "bonded_neighbours_Å": {"Ga101": "O110 1.75, O113 1.84, O99 1.86, I125 2.77", "O115": "Ga107 1.85, Ga103 1.87", "C121": "F122 1.29, F124 1.29, F123 1.30", "I125": "Ga103 2.75, Ga101 2.77"}, "bader_charges_e": {"Ga101": 1.76, "O115": -1.18, "C121": 2.26, "I125": -0.18, "sum over the atoms from the gas": 0.17}, "gap_eV": {"r²SCAN+rVV10": 0.14, "HSE06-D3(BJ)": 1.11}, "dipole_e_Å": 0.6, "other_bonds_since_the_reactants": "Ga103–I125 formed"}, {"state": "the path's end", "is": "a minimum", "energy_eV": -3.31, "lengths_Å": {"I125–C121": 3.61, "Ga101–I125": 2.64, "O115–C121": 1.32}, "bonded_neighbours_Å": {"Ga101": "O110 1.77, O113 1.86, O99 1.89, I125 2.64", "O115": "C121 1.32, Ga107 1.81", "C121": "O115 1.32, F122 1.35, F124 1.35, F123 1.36", "I125": "Ga103 2.63, Ga101 2.64"}, "bader_charges_e": {"Ga101": 1.74, "O115": -1.25, "C121": 2.52, "I125": -0.25, "sum over the atoms from the gas": 0.27}, "gap_eV": {"r²SCAN+rVV10": 1.9, "HSE06-D3(BJ)": 3.08}, "dipole_e_Å": -0.42, "other_bonds_since_the_reactants": "O92–Ga102, Ga103–O109 and Ga103–I125 formed, and Ga85–O115 and Ga103–O115 parted"}]}, "structures": {"about": "Positions in Å of the reacting groups and the atoms that hold them, with the vacuum along +z. The minima and saddles are r²SCAN+rVV10's. The slab is periodic in its plane, so two bonded atoms may be printed a cell apart.", "the path's start": "Ga85 4.44 -1.86 12.36; O99 4.22 0.10 12.25; Ga101 4.39 1.47 13.46; Ga103 1.43 -1.26 13.64; Ga107 2.84 -4.10 13.40; O110 6.01 1.96 13.83; O113 2.85 2.34 13.80; O115 2.95 -2.26 13.76; C121 2.44 -1.29 17.05; F122 3.73 -1.40 16.80; F123 2.27 -1.03 18.35; F124 1.83 -2.44 16.76; I125 1.57 0.34 15.86", "the saddle": "Ga85 4.51 -1.90 12.26; O99 4.22 0.02 12.23; Ga101 4.30 1.20 13.66; Ga103 1.47 -1.24 13.74; Ga107 2.80 -4.20 13.38; O110 5.90 1.88 13.86; O113 2.84 2.32 13.70; O115 2.87 -2.45 13.99; C121 3.88 -2.63 16.11; F122 4.42 -3.63 15.49; F123 4.77 -2.06 16.86; F124 2.78 -2.96 16.72; I125 2.88 0.03 15.73", "the path's end": "Ga85 4.55 -1.89 12.17; O99 4.24 0.01 12.21; Ga101 4.18 1.09 13.76; Ga103 0.82 -0.23 13.90; Ga107 2.81 -4.46 13.58; O110 5.77 1.87 13.90; O113 2.79 2.32 13.62; O115 2.60 -3.39 15.02; C121 2.85 -3.77 16.26; F122 2.62 -5.08 16.49; F123 4.14 -3.53 16.61; F124 2.08 -3.08 17.13; I125 2.82 -0.21 15.61"}, "notes_on_the_results": {"doubts": ["By the path's end, O92–Ga102 formed too. The search didn't ask for that, and the energies include it."]}, "run_times": ["search for the step's paths with the learned potential PET-MAD and D3(BJ) (125 atoms): 2,340 s on 16 vCPUs (Intel Xeon).", "starts for a second search with the learned potential PET-MAD and D3(BJ) (125 atoms): 344 s on 8 vCPUs (AMD EPYC).", "searches for saddles and their ends with a learned potential, and not DFT (125 atoms): 96 s on one shared H100.", "r²SCAN+rVV10 relaxation in VASP, with the learned potential PET-MAD choosing the steps, 8 runs (120 to 125 atoms): 786 to 3,949 s each on 32 vCPUs (AMD EPYC, Intel Xeon).", "r²SCAN+rVV10 single point in VASP, after a rough start in RPBE, 11 runs (120 to 125 atoms): 484 to 14,846 s each on 32 vCPUs (AMD EPYC, Intel Xeon).", "r²SCAN+rVV10 relaxation of a molecule in VASP, with the learned potential PET-MAD choosing the steps (5 atoms): 181 s on 8 vCPUs (AMD EPYC).", "r²SCAN+rVV10 single point of a molecule in VASP, after a rough start in RPBE (5 atoms): 87 s on 8 vCPUs (Intel Xeon).", "r²SCAN+rVV10 search for saddles and their ends in VASP, with the learned potential PET-MAD choosing the steps (125 atoms): 32,436 s on 32 vCPUs (AMD EPYC).", "rev-vdW-DF2 single point in VASP, after a rough start in RPBE, 5 runs (120 to 125 atoms): 603 to 12,410 s each on 16 vCPUs (AMD EPYC, Intel Xeon).", "RPBE single point in VASP, after a rough start in RPBE, 5 runs (120 to 125 atoms): 354 to 7,170 s each on 16 vCPUs (AMD EPYC, Intel Xeon).", "HSE06-D3(BJ) single point in VASP, after a rough start in RPBE, 5 runs (120 to 125 atoms): 1,428 to 21,951 s each on 32 vCPUs (AMD EPYC, Intel Xeon).", "rev-vdW-DF2 single point of a molecule in VASP, after a rough start in RPBE (5 atoms): 42 s on 8 vCPUs (AMD EPYC).", "RPBE single point of a molecule in VASP, after a rough start in RPBE (5 atoms): 22 s on 8 vCPUs (AMD EPYC).", "HSE06-D3(BJ) single point of a molecule in VASP, after a rough start in RPBE (5 atoms): 36 s on 8 vCPUs (AMD EPYC).", "r²SCAN+rVV10 force constants by finite differences in VASP, 4 runs (120 to 125 atoms): 8,477 to 39,040 s each on 32 vCPUs (AMD EPYC, Intel Xeon).", "r²SCAN+rVV10 force constants by finite differences in VASP (5 atoms): 777 s on 8 vCPUs (AMD EPYC)."]}